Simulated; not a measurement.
{"formula": "C12H7BrN2O2S", "space_group": "P-1", "property": "orbital make-up of the electronic states", "method": {"name": "r²SCAN+rVV10, with Löwdin's projections of the states", "program": "our DFT code", "known_error": "In our tests on 61 crystals, our DFT code and VASP agreed within 0.05 eV on a centre and 1 point on a share nine times in ten, but another choice of orbitals often changes a share by 10 to 60% of itself, and typically moves a centre by 0.1 eV, or by 0.3 for an early metal's d and 0.7 for a metal's p."}, "notes": ["Our DFT code projects the states on free atoms' orbitals, made orthogonal by Löwdin's method, and our own script averages over energy, so counts and shares are approximate.", "A shell's centre is the mean energy of the middle 80% of its filled states, over all its element's atoms, and its marks are the means around their 10% and 90% points. Its count includes its share of the bonds, so a formally empty shell has one too.", "Energies are from the valence-band top, and states are counted down to −12 eV. A shell may have gaps between its marks, so its centre is a mean and needn't be a level. Weight in a distant band can pull a mark far out, and the centre too.", "The shares of the highest filled and the lowest empty state are means over any states that are degenerate with them. Those within 0.3 eV can differ, since a flatter band nearby can outweigh that state.", "The rest of the states lies in shells that aren't named, such as most elements' outer s, or in no orbital, as between the atoms.", "These states are calculated without spin–orbit coupling, which would split Br 4p.", "The remaining notes are on the crystal's structure and ground state.", "In a crystal of molecules, the gap in r²SCAN+rVV10 was typically 35 to 45% narrower than by G₀W₀ in our tests."], "caution": "Some of these results are doubtful; see the notes after them.", "structure": {"cell": {"a": 7.246, "b": 8.568, "c": 9.646, "alpha": 108.58, "beta": 93.43, "gamma": 96.13}, "sites": [["C", "2i", 0.0792, 0.3697, 0.0996], ["C", "2i", 0.1506, 0.833, 0.9729], ["C", "2i", 0.1541, 0.1017, 0.3419], ["C", "2i", 0.1655, 0.9469, 0.3592], ["C", "2i", 0.2193, 0.7409, 0.8484], ["C", "2i", 0.2259, 0.2492, 0.4529], ["C", "2i", 0.2477, 0.9466, 0.492], ["C", "2i", 0.2782, 0.8066, 0.5459], ["C", "2i", 0.3093, 0.2469, 0.5865], ["C", "2i", 0.3164, 0.0942, 0.6043], ["C", "2i", 0.3873, 0.0524, 0.7337], ["C", "2i", 0.395, 0.7841, 0.7873], ["H", "2i", 0.0863, 0.107, 0.2404], ["H", "2i", 0.1102, 0.8327, 0.2722], ["H", "2i", 0.2225, 0.9494, 0.0472], ["H", "2i", 0.2155, 0.3675, 0.4366], ["H", "2i", 0.3662, 0.3603, 0.6736], ["H", "2i", 0.455, 0.6738, 0.7265], ["H", "2i", 0.4966, 0.8605, 0.8779], ["O", "2i", 0.2408, 0.6579, 0.4846], ["O", "2i", 0.4525, 0.1428, 0.8548], ["N", "2i", 0.0184, 0.2298, 0.9973], ["N", "2i", 0.3628, 0.8788, 0.6892], ["S", "2i", 0.0621, 0.5663, 0.761], ["Br", "2i", 0.2999, 0.5047, 0.099]], "relaxed_in": "r²SCAN+rVV10", "starting_structure": "a measured one from the Crystallography Open Database"}, "values": {"filled_shells": {"C 2p": {"electrons_per_atom": 2.6, "centre_eV": -5.08, "lower_mark_eV": -9.5, "upper_mark_eV": -1.1}, "H 1s": {"electrons_per_atom": 0.7, "centre_eV": -5.69, "lower_mark_eV": -9.5, "upper_mark_eV": -3.2}, "O 2p": {"electrons_per_atom": 4.6, "centre_eV": -3.51, "lower_mark_eV": -6.7, "upper_mark_eV": -0.9}, "N 2p": {"electrons_per_atom": 3.4, "centre_eV": -4.43, "lower_mark_eV": -10.3, "upper_mark_eV": -1.0}, "S 3p": {"electrons_per_atom": 3.7, "centre_eV": -3.37, "lower_mark_eV": -7.9, "upper_mark_eV": -1.1}, "Br 4p": {"electrons_per_atom": 4.9, "centre_eV": -2.39, "lower_mark_eV": -5.9, "upper_mark_eV": -0.7}}, "shares_within_0.3_eV_of_the_valence_band_top_percent": {"C 2p": 62, "Br 4p": 21, "N 2p": 7, "S 3p": 6, "O 2p": 2, "the rest": 1}, "shares_within_0.3_eV_of_the_conduction_band_bottom_percent": {"C 2p": 72, "O 2p": 25, "the rest": 3}, "shares_of_the_highest_filled_state_percent": {"C 2p": 64, "Br 4p": 20, "N 2p": 7, "S 3p": 4, "O 2p": 2, "the rest": 2}, "shares_of_the_lowest_empty_state_percent": {"C 2p": 74, "O 2p": 22, "the rest": 3}}, "ground_state": {"method": "r²SCAN+rVV10", "program": "our DFT code", "energy_above_hull_meV_per_atom": 292, "magnetic_order": "none"}, "notes_on_the_results": {"notes": ["What a shell has below the lowest energy that is counted, as in the 2s bands of N, O and F, is left out, so its count can be short. That limit may run through a band here, so the marks and centres of N 2p may depend on it."]}, "run_times": {"this_property": ["Our DFT code, r²SCAN+rVV10 single point with density of states (50 atoms, 36 k-points, 336-point k-mesh for the density of states): 1.8 min on 16 vCPUs (AMD EPYC)."]}}